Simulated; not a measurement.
{"formula": "Mn3Al2Si3O12", "space_group": "Ia-3d", "property": "electric field gradients and quadrupole couplings", "method": {"name": "r²SCAN+U (U = 1.7 eV on Mn)", "program": "dft", "known_error": "In our tests on 74 crystals, none a known magnet or with a U, 83 quadrupole couplings lay typically 10% from the measured ones, but small ones can be far off, and in four salts with nearly degenerate d orbitals Fe's Mössbauer splittings were mostly 1.6 to 3 times too large."}, "notes": ["The gradients are for atoms at rest. Vzz is the tensor's principal value of largest size. A coupling is the size of eQVzz/h, for the isotope's tabulated quadrupole moment Q (Stone, IAEA, INDC(NDS)-0833, 2021).", "The gradients are those of the magnetic state, whose order, uneven filling of the orbitals or slight distortion can give a site a gradient or an asymmetry that the structure's symmetry forbids. Where it makes a site's atoms differ, the largest is given. An NQR line leaves out the hyperfine field of that order, which would split it.", "The remaining notes are on the crystal's structure and ground state.", "In our tests on oxides of divalent Mn or Ni, the gap in r²SCAN with a U was mostly too narrow, by up to 1.8 eV.", "r²SCAN+U can choose the wrong magnetic order, or give one to a crystal that really has none."], "caution": "The crystal's structure or ground state is in some doubt; see the notes after the results.", "structure": {"cell": {"a": 11.623}, "sites": [["Mn", "24c", 0.125, 0, 0.25], ["Al", "16a", 0, 0, 0], ["Si", "24d", 0.375, 0, 0.25], ["O", "96h", 0.0352, 0.0475, 0.6522]], "relaxed_in": "r²SCAN+U (U = 1.7 eV on Mn)", "starting_structure": "a measured one from the Crystallography Open Database"}, "values": {"sites": {"Mn": {"Vzz_1e21_V_per_m2": -3.76, "asymmetry": 0.24, "isotope": "55Mn", "quadrupole_coupling_size_MHz": 30.0, "highest_NQR_line_MHz": 8.9}, "Al": {"Vzz_1e21_V_per_m2": 0.61, "asymmetry": 0.0, "Vzz_axis": "along ⟨111⟩", "isotope": "27Al", "quadrupole_coupling_size_MHz": 2.15, "highest_NQR_line_MHz": 0.645}, "Si": {"Vzz_1e21_V_per_m2": -1.64, "asymmetry": 0.0}, "O": {"Vzz_1e21_V_per_m2": 5.75, "asymmetry": 0.25, "isotope": "17O", "quadrupole_coupling_size_MHz": 3.56, "highest_NQR_line_MHz": 1.05}}}, "ground_state": {"method": "r²SCAN+U", "program": "dft", "energy_above_hull_meV_per_atom": 0, "magnetic_order": "antiferromagnetic", "kind_of_order_is_decided_in_this_method": false}, "notes_on_the_results": {"notes": ["Among the atoms of Al, Vzz lies along 4 different directions.", "By Löwdin's projections, Al's p orbital along the axis of Vzz holds 0.45 electrons, and the two across it 0.44 each on average. These counts move charge from anions to cations, so they compare only between sites with like neighbours, and to about 0.03 electron. In our tests an imbalance of under 0.2 electron followed the gradient poorly.", "The remaining notes are on the crystal's structure and ground state.", "The magnetic order is undecided, since the lowest states are too close to rank with confidence.", "The gap depends on the order: in r²SCAN+U and on the same k-points, another state, with a net moment of 5.0 μB per formula unit, has a gap that is 0.10 eV narrower."]}, "run_times": {"this_property": ["r²SCAN+U single point with electric field gradients (80 atoms, 4×4×4 k-mesh, spin-polarised): 2.6 min on 16 vCPUs (AMD EPYC).", "r²SCAN+U single point (80 atoms, 4×4×4 k-mesh, spin-polarised): 3.7 min on 16 vCPUs (AMD EPYC).", "Together these used 1.7 vCPU-hours."]}}